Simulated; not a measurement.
{"formula": "RbTbCdTe3", "space_group": "Cmcm", "property": "relaxed structure and formation energy", "method": {"name": "r²SCAN+rVV10", "program": "our DFT code", "known_error": "On compounds with a large volume per atom in our tests, it missed measured formation enthalpies by 0.06 eV per atom and volumes by 1.7% on average. Its competing phases and elements may have used any of our builds. Put on one zero, their energies agreed within 0.13 meV per atom in nine of ten, but about one magnetic run in fifty ended in another state."}, "notes": ["A learned potential took the relaxation's first steps, and DFT finished it. No distortion of lower symmetry was looked for, except any that an order of spins or orbitals brings, so the crystal may be unstable against one.", "The values with spin–orbit coupling rest on a further run, with no atom moved. All the others leave it out. In our tests on six compounds, our DFT code and VASP differed by 0.01 eV per atom on average in the coupling's effect on the formation energy.", "The hull is built from a list of measured and predicted phases of these elements, in the same method. Most of those were relaxed by a learned potential and then loosely by DFT, which in a few left the potential's cell as it was.", "A label such as Te1 counts that element's sites, in the structure's order.", "The formation energy is relative to bcc Rb, hcp Tb (taken without spin, though weak 5d moments would lower that metal by about 20 meV per atom in r²SCAN with 4f frozen), hcp Cd and trigonal Te.", "Our list of phases has no other structure of this formula, so none was compared.", "Tb is calculated as trivalent, with its 4f electrons held in the core, so their moment and levels are left out. Its PAW file is pslibrary's, regenerated with an added f projector that was set by agreement with VASP.", "Holding 4f in the core leaves false steps in formation energy from one lanthanide to the next. The energy above the hull mostly cancels these steps. A frozen 4f shell overstates the lanthanides' contraction. In our r²SCAN tests against measured cells, insulators' volumes were typically 2% too large with Pr or Nd and 1 to 2% too small with Dy to Tm, against 0.5% too large with Y, La or Lu.", "The gap in r²SCAN+rVV10 is typically 20 to 30% too narrow, by our tests.", "With spin–orbit coupling a gap in r²SCAN+rVV10 is usually too narrow, so it needn't be nearer the real one than the gap without.", "Its values with spin–orbit coupling are our DFT code's without it, plus the changes that VASP finds in r²SCAN, since our DFT code can't add it with our PAW files that hold 4f electrons in the core."], "structure": {"cell": {"a": 4.488, "b": 15.999, "c": 11.753}, "sites": [["Rb", "4c", 0, 0.2484, 0.25], ["Tb", "4a", 0, 0, 0], ["Cd", "4c", 0, 0.5389, 0.25], ["Te", "4c", 0, 0.9289, 0.25], ["Te", "8f", 0, 0.3695, 0.5484]], "relaxed_in": "r²SCAN+rVV10", "before_relaxation": {"source": "a calculated one from the Open Quantum Materials Database", "space_group": "Cmcm", "cell": {"a": 4.519, "b": 16.376, "c": 11.84}, "sites": [["Rb", "4c", 0, 0.2487, 0.25], ["Tb", "4a", 0, 0, 0], ["Cd", "4c", 0, 0.5384, 0.25], ["Te", "4c", 0, 0.9295, 0.25], ["Te", "8f", 0, 0.3716, 0.5478]]}}, "values": {"formation_energy_eV_per_atom": -1.277, "energy_above_hull_meV_per_atom": 0, "band_gap_eV": 1.79, "gap_is_direct": false, "least_direct_gap_eV": 1.84, "density_g_per_cm3": 5.82, "volume_Å3_per_atom": 35.16, "magnetic_order_without_4f_moments": "none", "formation_energy_with_spin_orbit_eV_per_atom": -1.265, "band_gap_with_spin_orbit_eV": 1.55, "least_direct_gap_with_spin_orbit_eV": 1.6, "dimensions_of_bonding": 3, "is_polar": false, "nearest_neighbours_Å": {"Cd–Te": 2.79, "Tb–Te": 3.12, "Rb–Te": 3.66}, "neighbours": {"Rb": "8 Te (2 at 3.66, 4 at 3.77 and 2 at 4.01 Å)", "Tb": "6 Te (4 at 3.12 and 2 at 3.15 Å) [TbTe₆ octahedron, angles 86 to 94°]", "Cd": "4 Te (2 at 2.79 and 2 at 2.85 Å) [CdTe₄ tetrahedron, angles 104 to 116°]", "Te1": "2 Cd at 2.85 Å (104° apart), 2 Tb at 3.15 Å and 2 Rb at 3.66 Å", "Te2": "1 Cd at 2.79 Å, 2 Tb at 3.12 Å and 3 Rb (2 at 3.77 and 1 at 4.01 Å)"}, "shortest_distances_of_other_pairs_Å": {"Tb–Cd": 3.75}, "lowest_mixture_of_other_formulas": [{"formula": "RbTbTe2", "space_group": "R-3m", "share_of_atoms": 0.667, "formation_energy_eV_per_atom": -1.657, "structure_is_by_analogy": true}, {"formula": "CdTe", "space_group": "F-43m", "share_of_atoms": 0.333, "formation_energy_eV_per_atom": -0.517, "structure_is_from": "the Materials Project"}], "energy_above_that_mixture_meV_per_atom": 0}, "notes_on_the_results": {"notes": ["Through its 6 Te, Tb shares edges with 2 Tb and 4 Cd, and corners with 2 Tb (Tb–Te–Tb 138°). Through its 4 Te, Cd shares edges with 4 Tb, and corners with 2 Cd (Cd–Te–Cd 104°). That count leaves out Rb.", "No moments survive from a start with parallel spins.", "The band gap is indirect, from Γ to the zone-boundary point k = (0, 1, 0). The least direct gap lies at Γ. Here k is in the reciprocal axes of the conventional cell.", "In VASP's r²SCAN, the gap with spin–orbit coupling is 1.59 eV, against 1.84 eV without it. Its band edges weren't searched for again with spin–orbit coupling, so its gap with that may be too wide."]}, "run_times": {"relaxation_and_ground_state": ["Our DFT code, r²SCAN+rVV10 single point (12 atoms, 24 k-points, spin-polarised): 25 s on 4 vCPUs (AMD EPYC).", "Our DFT code, r²SCAN+rVV10 relaxation (12 atoms, 24 k-points, 7 steps): 41 s on 4 vCPUs (AMD EPYC).", "Our DFT code, r²SCAN+rVV10 relaxation (12 atoms, 120 k-points, 2 steps): 11 s on 16 vCPUs (AMD EPYC).", "Our DFT code, r²SCAN+rVV10 single point with band energies (12 atoms, 24 k-points, bands at 49 k-points): 8 s on 16 vCPUs (AMD EPYC).", "Our DFT code, r²SCAN+rVV10 single point with band energies (12 atoms, 24 k-points, bands at 8 k-points): 26 s on 4 vCPUs (Intel Xeon)."]}}